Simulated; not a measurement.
{"material": "amorphous SiO₂/largely crystalline HfO₂ with an oxide layer of 50% La and 50% W, at 10.9×10¹⁴ cations/cm²", "family": "thinner and thicker dipole layers between amorphous silica and largely crystalline hafnia", "design": {"dopant": "W", "codopant": "La", "share": 50, "cations": 12}, "added_cations_1e14_per_cm2": {"La": 5.44, "W": 5.44}, "method": "Learned potentials made this structure. NEP89 quenched the two films, and PET-MAD relaxed them, and then, with every mass set to 25 u, melted the middle of the stack at 5000 K, held it at 3200 K for 4.5 ps, cooled it to 1400 K in 9 ps and then to 100 K, and relaxed it. r²SCAN at 500 eV (PAW, Γ point, dipole correction) then relaxed it for up to 12 steps, towards 0.12 eV/Å. Atoms tagged 0 stayed where the potentials put them, and those tagged 2 moved as one body. The undoped stacks' and crystalline oxides' values were calculated beforehand in the DFT code, with the same PAW files. A threshold shift is the vacuum step of a blank, which is the same stack with a layer of HfO₂, less this stack's. The blank's layer has as many cations as this one. What HSE06 adds to the blank is taken from a blank with eight. No cell was tested for whether bonds still join the silica to the hafnia.", "check_against_measurements": "At this dose the method failed its check. With La, Al and Y, mean shifts from the blank were 0.37 V off, where predicting no shift gives 0.29, though the three came out in the measured order. From the stack with no layer, which wasn't the check's zero, they were 0.20 V off. The measured values were interpolated or scaled from other doses, and the other elements and quantities are unchecked at this one. Measured with La alone, in other stacks: −55 mV for each 10¹⁴/cm² (Suarez-Segovia et al., IEEE Electron Device Letters), and −0.35 V from a cap of unknown dose (Sato et al., VLSI Symposium 2008). No measured shift was compared for W.", "limits": "There is no silicon channel, gate metal or fixed charge, and the layer was put at the interface by hand. The potentials have no explicit long-range electrostatics. PET-MAD's energies favour large dipoles more than r²SCAN's do, so it probably exaggerates differences between layers. The slab's free faces can set its gap. The melt's height is fixed by an assumed volume for each oxide, which the added thickness mostly repeats.", "note": "This is one small glass. Its step scatters from glass to glass by 0.6 to 1.2 V, depending on the layer, so only the mean of many is a prediction. A state's shares are as the DFT code divides it among the atoms, and another division would give other shares.", "zero_of_the_shifts": "The blank only adds HfO₂ to HfO₂, which should shift nothing, yet its vacuum step lies 0.41 ± 0.05 V from that of the stack with no layer, for an unknown cause. So the zero of these shifts is unsure by about that much, and those from the blank were mostly more negative than the measured ones.", "threshold_shift_of_all_cells_V": {"mean": -0.725, "standard_error": 0.071, "cells": 125, "mean_from_the_stack_with_no_layer": -0.318}, "r2SCAN": {"vacuum_step_hafnia_less_silica_eV": -0.293, "slab_gap_eV": 3.02, "highest_filled_state_shares": {"O": 0.94, "Si": 0.0, "Hf": 0.06, "W": 0.0, "La": 0.0}, "lowest_empty_state_shares": {"O": 0.39, "Si": 0.0, "Hf": 0.01, "W": 0.52, "La": 0.08}, "threshold_shift_V": -1.778, "largest_force_left_eV_per_angstrom": 0.106, "dopants": {"La": {"effective_coordination_number": 6.32, "oxygen_bond_angstrom": 2.458, "share_of_its_oxygens_on_Si": 0.23, "share_of_its_oxygens_on_Hf": 0.26}, "W": {"effective_coordination_number": 4.6, "oxygen_bond_angstrom": 1.84, "share_of_its_oxygens_on_Si": 0.0, "share_of_its_oxygens_on_Hf": 0.37}}, "Si_O_Si_bridges": 46, "oxygens_on_one_Si": 4, "O_O_bonds": 0}, "structure_from_the_learned_potentials": {"cell_angstrom": [10.5, 10.5, 32.0], "elements": "O O O Si O O Si Si O O O O O O Si O O Si Si O O O Si O O Si Si Si Si O O O Si Si O O O O O O O O O Si O Si O O O O O O Si Si Si O Si O Si O Si O O Si O Si Si O O O O O O O Hf Hf O O O Hf O O O Hf O Hf Hf O O O O Hf O Hf O O Hf O Hf O Hf O O Hf O Hf O O O O O O Hf O O O O Hf Hf Hf O O O O O Hf O Hf O O O Hf Hf Hf O O Hf O Hf O O O O O O W W La O O O O O O O O W La W O O O O O O La O O O O O La W O O La O La O O O W O", "tags": "010101000100110001111001111100000010100001110011001100111000000011110011212111122111122221111111211112222122122221112211222111121211211221221121111111111111111111111111111111111111111", "positions_angstrom": [[1.491, 1.993, 8.788], [2.278, 4.101, 10.197], [9.067, 2.102, 5.282], [4.721, 9.52, 12.815], [9.126, 8.83, 7.44], [3.602, 4.454, 14.925], [10.117, 4.784, 8.164], [3.852, 3.66, 6.451], [1.049, 8.034, 7.506], [1.012, 0.526, 16.895], [8.272, 7.332, 5.439], [5.706, 0.946, 8.009], [7.395, 2.038, 9.86], [0.423, 10.11, 8.97], [5.2, 6.271, 7.065], [8.322, 10.027, 5.244], [3.523, 3.583, 8.011], [0.729, 0.943, 9.795], [2.282, 4.262, 11.804], [0.688, 4.44, 12.217], [9.1, 8.599, 12.445], [2.605, 4.09, 5.538], [10.39, 8.672, 8.442], [1.686, 0.733, 11.108], [7.494, 7.623, 10.608], [8.476, 2.007, 11.084], [6.543, 8.911, 10.521], [9.86, 4.707, 11.315], [1.323, 4.971, 5.913], [8.034, 4.657, 5.636], [4.728, 7.453, 6.06], [4.507, 6.543, 8.513], [7.152, 0.854, 8.76], [3.943, 8.838, 6.355], [2.792, 7.543, 10.249], [4.949, 4.838, 6.361], [10.096, 4.702, 9.743], [9.481, 3.463, 7.46], [6.614, 1.457, 5.563], [8.233, 0.871, 7.541], [0.058, 4.29, 5.174], [7.314, 10.008, 9.637], [3.087, 5.622, 12.147], [3.921, 7.893, 9.158], [1.112, 4.947, 7.541], [1.286, 8.006, 5.894], [9.866, 1.559, 10.401], [3.755, 1.958, 10.143], [4.82, 10.1, 5.929], [6.773, 6.34, 7.326], [8.738, 3.569, 11.672], [9.981, 7.878, 9.816], [9.26, 3.594, 5.842], [5.319, 1.043, 6.419], [2.777, 2.906, 9.227], [9.315, 6.156, 11.77], [3.084, 1.451, 11.545], [9.29, 6.03, 7.524], [9.034, 8.709, 5.815], [0.013, 8.662, 5.166], [8.076, 6.075, 6.443], [2.578, 8.879, 5.505], [1.52, 6.485, 5.416], [8.101, 0.973, 5.918], [5.1, 8.645, 9.94], [2.748, 7.224, 11.866], [9.042, 7.66, 11.133], [1.317, 7.539, 12.45], [3.565, 8.89, 7.934], [4.25, 2.17, 6.022], [5.724, 2.627, 14.086], [1.768, 6.199, 15.293], [6.887, 5.367, 26.128], [9.798, 3.187, 21.83], [4.175, 5.604, 26.228], [8.12, 3.972, 20.879], [2.627, 6.582, 23.51], [7.389, 1.133, 15.834], [7.924, 7.593, 19.462], [4.292, 1.701, 26.267], [8.199, 0.252, 26.27], [8.938, 3.142, 16.644], [0.33, 7.666, 22.638], [4.901, 9.142, 22.48], [2.314, 5.824, 20.938], [6.956, 7.294, 25.442], [1.393, 3.56, 24.659], [5.253, 7.317, 26.661], [10.473, 3.484, 26.247], [6.144, 0.232, 22.803], [6.917, 7.965, 22.142], [0.696, 9.152, 21.36], [9.158, 5.904, 21.481], [8.799, 7.604, 22.73], [8.371, 1.256, 23.891], [7.316, 7.544, 15.291], [9.549, 9.074, 26.063], [1.874, 4.013, 22.749], [5.675, 2.123, 21.828], [6.954, 3.704, 22.761], [9.218, 1.112, 22.018], [8.015, 8.052, 26.834], [8.302, 6.177, 24.297], [9.165, 5.104, 25.822], [5.682, 1.951, 24.834], [2.76, 7.169, 19.531], [2.706, 2.111, 25.186], [4.885, 5.391, 24.413], [1.45, 3.447, 20.156], [2.321, 5.017, 25.665], [2.97, 10.493, 26.427], [8.474, 9.008, 24.353], [6.377, 3.873, 24.68], [2.716, 8.896, 20.709], [3.526, 9.593, 24.014], [1.43, 10.428, 22.718], [10.248, 6.764, 26.308], [4.164, 8.931, 25.897], [3.695, 5.406, 22.524], [5.55, 4.366, 18.794], [4.622, 3.651, 26.742], [5.483, 0.012, 26.388], [8.01, 3.291, 25.726], [6.58, 5.214, 20.439], [7.657, 1.89, 21.073], [6.198, 7.208, 20.385], [9.726, 4.618, 19.503], [9.376, 1.796, 25.604], [10.101, 1.316, 14.427], [0.197, 0.346, 26.215], [5.035, 2.948, 20.1], [9.497, 6.592, 19.037], [6.819, 0.111, 24.762], [0.543, 4.801, 21.373], [1.997, 6.094, 17.949], [2.868, 7.344, 26.123], [1.678, 0.215, 24.694], [4.034, 4.461, 17.302], [1.285, 6.822, 24.916], [5.79, 8.765, 24.494], [0.37, 1.824, 24.07], [0.063, 5.138, 24.263], [0.827, 8.79, 25.03], [4.229, 0.52, 21.306], [3.981, 0.372, 12.316], [0.496, 0.045, 15.276], [4.884, 3.297, 15.491], [8.14, 3.097, 14.209], [9.215, 9.542, 21.808], [8.684, 0.992, 18.344], [2.815, 2.833, 12.413], [9.262, 6.467, 17.025], [5.239, 9.687, 14.335], [0.214, 0.801, 20.617], [3.906, 8.156, 12.566], [8.026, 1.268, 12.436], [2.393, 5.039, 16.522], [2.309, 1.907, 21.588], [3.923, 10.197, 19.476], [6.771, 5.72, 17.572], [4.656, 7.065, 21.91], [2.02, 9.994, 14.553], [3.314, 8.884, 18.23], [6.537, 4.664, 15.274], [9.844, 9.156, 15.27], [7.74, 9.892, 13.987], [5.9, 2.911, 17.12], [0.546, 7.677, 19.696], [3.814, 1.895, 15.826], [5.282, 9.053, 20.294], [2.592, 0.912, 19.302], [0.401, 2.233, 18.621], [7.705, 5.996, 16.039], [1.306, 3.688, 16.684], [4.316, 3.294, 22.673], [10.448, 7.02, 14.109], [4.588, 6.314, 19.264], [3.896, 10.16, 16.194], [5.016, 0.341, 18.219], [7.451, 3.32, 18.92], [8.924, 5.268, 14.72], [7.718, 2.116, 17.406], [6.203, 9.439, 12.045]]}, "structure_after_r2SCAN": {"cell_angstrom": [10.5, 10.5, 32.0], "elements": "O O O Si O O Si Si O O O O O O Si O O Si Si O O O Si O O Si Si Si Si O O O Si Si O O O O O O O O O Si O Si O O O O O O Si Si Si O Si O Si O Si O O Si O Si Si O O O O O O O Hf Hf O O O Hf O O O Hf O Hf Hf O O O O Hf O Hf O O Hf O Hf O Hf O O Hf O Hf O O O O O O Hf O O O O Hf Hf Hf O O O O O Hf O Hf O O O Hf Hf Hf O O Hf O Hf O O O O O O W W La O O O O O O O O W La W O O O O O O La O O O O O La W O O La O La O O O W O", "tags": "010101000100110001111001111100000010100001110011001100111000000011110011212111122111122221111111211112222122122221112211222111121211211221221121111111111111111111111111111111111111111", "positions_angstrom": [[1.491, 1.993, 8.788], [2.286, 4.119, 10.18], [9.067, 2.102, 5.282], [4.72, 9.544, 12.797], [9.126, 8.83, 7.44], [3.78, 4.653, 14.759], [10.117, 4.784, 8.164], [3.852, 3.66, 6.451], [1.049, 8.034, 7.506], [1.262, 0.751, 16.642], [8.272, 7.332, 5.439], [5.706, 0.946, 8.009], [7.4, 2.046, 9.849], [0.428, 10.113, 8.959], [5.2, 6.271, 7.065], [8.322, 10.027, 5.244], [3.523, 3.583, 8.011], [0.736, 0.941, 9.794], [2.29, 4.282, 11.788], [0.698, 4.444, 12.192], [9.099, 8.656, 12.404], [2.605, 4.09, 5.538], [10.39, 8.672, 8.442], [1.704, 0.733, 11.095], [7.498, 7.618, 10.593], [8.493, 2.032, 11.067], [6.555, 8.909, 10.517], [9.877, 4.746, 11.305], [1.323, 4.971, 5.913], [8.034, 4.657, 5.636], [4.728, 7.453, 6.06], [4.507, 6.543, 8.513], [7.152, 0.854, 8.76], [3.943, 8.838, 6.355], [2.796, 7.563, 10.227], [4.949, 4.838, 6.361], [10.118, 4.726, 9.734], [9.481, 3.463, 7.46], [6.614, 1.457, 5.563], [8.233, 0.871, 7.541], [0.058, 4.29, 5.174], [7.324, 10.009, 9.63], [3.076, 5.655, 12.115], [3.932, 7.898, 9.154], [1.112, 4.947, 7.541], [1.286, 8.006, 5.894], [9.874, 1.566, 10.384], [3.761, 1.976, 10.124], [4.82, 10.1, 5.929], [6.773, 6.34, 7.326], [8.747, 3.604, 11.618], [9.98, 7.879, 9.803], [9.26, 3.594, 5.842], [5.319, 1.043, 6.419], [2.77, 2.914, 9.225], [9.333, 6.186, 11.76], [3.098, 1.469, 11.528], [9.29, 6.03, 7.524], [9.034, 8.709, 5.815], [0.013, 8.662, 5.166], [8.076, 6.075, 6.443], [2.578, 8.879, 5.505], [1.52, 6.485, 5.416], [8.101, 0.973, 5.918], [5.122, 8.647, 9.914], [2.751, 7.254, 11.842], [9.044, 7.681, 11.129], [1.31, 7.606, 12.372], [3.565, 8.89, 7.934], [4.25, 2.17, 6.022], [5.886, 2.796, 14.014], [1.98, 6.491, 15.16], [7.176, 5.537, 25.932], [10.126, 3.371, 21.622], [4.464, 5.774, 26.032], [8.412, 4.176, 20.732], [2.924, 6.758, 23.316], [7.642, 1.307, 15.69], [8.27, 7.779, 19.294], [4.581, 1.872, 26.071], [8.488, 0.423, 26.074], [9.158, 3.301, 16.546], [0.632, 7.834, 22.401], [5.169, 9.288, 22.296], [2.616, 5.999, 20.757], [7.246, 7.465, 25.245], [1.682, 3.73, 24.462], [5.542, 7.487, 26.465], [10.762, 3.655, 26.051], [6.409, 0.393, 22.61], [7.218, 8.12, 21.949], [0.993, 9.359, 21.15], [9.441, 6.048, 21.342], [9.104, 7.795, 22.538], [8.649, 1.433, 23.698], [7.483, 7.723, 15.177], [9.838, 9.245, 25.867], [2.19, 4.198, 22.552], [5.992, 2.275, 21.667], [7.257, 3.889, 22.572], [9.552, 1.318, 21.864], [8.304, 8.223, 26.638], [8.591, 6.347, 24.101], [9.454, 5.274, 25.625], [5.971, 2.121, 24.638], [3.091, 7.36, 19.4], [2.995, 2.281, 24.99], [5.174, 5.561, 24.217], [1.734, 3.657, 19.948], [2.61, 5.187, 25.469], [3.259, 10.664, 26.231], [8.763, 9.178, 24.156], [6.666, 4.043, 24.483], [3.041, 9.106, 20.567], [3.805, 9.763, 23.816], [1.726, 10.626, 22.514], [10.537, 6.934, 26.111], [4.454, 9.101, 25.701], [3.997, 5.573, 22.352], [5.804, 4.54, 18.657], [4.911, 3.822, 26.546], [5.772, 0.182, 26.191], [8.299, 3.461, 25.53], [6.867, 5.394, 20.273], [7.971, 2.073, 20.929], [6.531, 7.391, 20.191], [10.011, 4.854, 19.306], [9.665, 1.966, 25.408], [10.404, 1.785, 14.206], [0.486, 0.517, 26.019], [5.299, 3.128, 19.946], [9.825, 6.8, 18.792], [7.108, 0.281, 24.566], [0.836, 5.019, 21.204], [2.32, 6.323, 17.799], [3.157, 7.515, 25.927], [1.968, 0.385, 24.498], [4.342, 4.741, 17.084], [1.574, 6.992, 24.72], [6.079, 8.936, 24.298], [0.649, 2.003, 23.855], [0.357, 5.304, 24.055], [1.116, 8.961, 24.834], [4.53, 0.712, 21.094], [4.039, 0.404, 12.253], [0.651, 0.402, 15.007], [5.053, 3.508, 15.408], [8.294, 3.222, 14.136], [9.528, 9.748, 21.649], [8.939, 1.122, 18.193], [2.829, 2.852, 12.393], [9.537, 6.724, 16.773], [5.215, 9.743, 14.318], [0.524, 0.984, 20.399], [3.909, 8.181, 12.542], [8.071, 1.304, 12.426], [2.644, 5.299, 16.336], [2.604, 2.11, 21.377], [4.252, 10.392, 19.31], [7.116, 5.879, 17.507], [4.945, 7.234, 21.7], [2.132, 10.293, 14.258], [3.578, 9.067, 18.084], [6.695, 4.884, 15.18], [9.964, 9.54, 15.029], [7.711, 9.961, 13.979], [6.127, 3.079, 16.997], [0.855, 7.881, 19.507], [3.947, 2.153, 15.788], [5.598, 9.225, 20.098], [2.913, 1.098, 19.053], [0.654, 2.45, 18.45], [7.901, 6.163, 15.91], [1.542, 3.967, 16.533], [4.634, 3.447, 22.511], [10.531, 7.249, 14.122], [4.9, 6.499, 19.082], [3.855, 10.405, 16.129], [5.33, 0.478, 18.01], [7.715, 3.461, 18.793], [9.092, 5.415, 14.609], [7.946, 2.258, 17.307], [6.202, 9.442, 12.031]]}, "run_times": ["melt and quench of 2 cells with the learned potential PET-MAD, 64 runs (183 atoms): 2,870 to 6,989 s each on 4 vCPUs (AMD EPYC, Intel Xeon).", "r²SCAN relaxation, 127 runs (183 atoms): 169 to 1,057 s each on 16 vCPUs (AMD EPYC, Intel Xeon).", "HSE06 single point, 3 runs (183 atoms): 567 to 1,254 s each on 16 vCPUs (AMD EPYC, Intel Xeon)."]}